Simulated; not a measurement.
{"formula": "Ta2NbRh", "space_group": "P4/mmm", "property": "electric field gradients and quadrupole couplings", "method": {"name": "r²SCAN", "program": "dft", "known_error": "In our tests on 74 crystals, 83 quadrupole couplings of various elements lay typically 10% from the measured ones, and within 25% four times in five, though small ones can be far off."}, "notes": ["The gradients are for atoms at rest. Vzz is the tensor's principal value of largest size. A coupling is the size of eQVzz/h, for the isotope's tabulated quadrupole moment Q (Stone, IAEA, INDC(NDS)-0833, 2021).", "Spin–orbit coupling is left out, which can move the gradients at and beside Ta. In our tests it moved some heavy elements' by next to nothing, and Bi's in Bi₂Se₃ by over half."], "caution": "Some of these results are doubtful; see the notes after them.", "structure": {"cell": {"a": 3.252, "c": 6.388}, "sites": [["Ta", "2g", 0, 0, 0.2526], ["Nb", "1c", 0.5, 0.5, 0], ["Rh", "1d", 0.5, 0.5, 0.5]], "relaxed_in": "r²SCAN", "starting_structure": "a calculated one from the Open Quantum Materials Database"}, "values": {"sites": {"Ta": {"Vzz_1e21_V_per_m2": 3.7, "asymmetry": 0.0, "isotope": "181Ta", "quadrupole_coupling_size_MHz": 284, "highest_NQR_line_MHz": 60.8}, "Nb": {"Vzz_1e21_V_per_m2": 9.39, "asymmetry": 0.0, "Vzz_axis": "along c", "isotope": "93Nb", "quadrupole_coupling_size_MHz": 72.7, "highest_NQR_line_MHz": 12.1}, "Rh": {"Vzz_1e21_V_per_m2": -10.3, "asymmetry": 0.0}}}, "ground_state": {"method": "r²SCAN", "program": "dft", "energy_above_hull_meV_per_atom": 67, "magnetic_order": "none"}, "notes_on_the_results": {"notes": ["By Löwdin's projections, Nb's d orbitals hold 4.49 electrons, and dxy + dx²−y² − (dxz + dyz)/2 − dz² is +0.03, with z along the axis of Vzz. These counts move charge from anions to cations, so they compare only between sites with like neighbours, and to about 0.03 electron. A positive imbalance makes Vzz more positive, but uneven p orbitals, which aren't counted, often outweigh it.", "At Ta and Rh, a coarser mesh of k-points may change the gradient by up to a quarter, or by 0.04 × 10²¹ V/m² where it is small.", "The remaining notes are on the crystal's structure and ground state.", "Another structure of this formula, one from OQMD in space group Ama2, lies 66 meV per atom below the crystal."]}, "run_times": {"this_property": ["r²SCAN single point with electric field gradients (4 atoms, 14,976 k-points): 17 s on 16 vCPUs (Intel Xeon).", "r²SCAN single point with electric field gradients (4 atoms, 5,776 k-points): 20 s on 4 vCPUs (Intel Xeon).", "r²SCAN single point (4 atoms, 3,150 k-points): 16 s on 4 vCPUs (Intel Xeon).", "Together these used 6.9 vCPU-minutes."]}}